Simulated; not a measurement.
{"formula": "LaNiNb2N4", "space_group": "Cmcm", "property": "optical response and colour of a metal", "method": {"name": "r²SCAN", "program": "dft", "known_error": "In our tests on 21 metals, its reflectance near 633 nm missed the measured one by 4 percentage points in the median, but by 19 to 28 in copper, TiN and AuAl₂, and in an earlier test by 38 in VN."}, "notes": ["The spectrum is that of independent particles, without local fields or spin–orbit coupling. The free electrons' damping isn't calculated, but taken as 0.1 eV. The transitions between bands are smeared by 0.1 eV, and their lifetimes, which would smooth peaks and dips, are left out.", "A reflectance is a flat surface's at normal incidence, and the colour is that of its mirror reflection in daylight. They and ε are means over polarisations. The film is free-standing and has that mean ε, and the sunlight is AM1.5G. The sphere is far smaller than the wavelength, and a value for a range is a mean over photon energy.", "The lowest plasmon is taken as the first energy at which ε₁ rises through zero with an ε₂ under 2, or under 5 if that zero is sharp. The strongest peak of energy loss can lie far higher. Over 8 eV ε₁ often grazes zero, so the plasmon can be many eV wide, and another zero could have counted. Its energy hasn't been tested against measurement."], "caution": "Some of these results are doubtful; see the notes after them.", "values": {"unscreened_plasma_energy_of_free_electrons_eV": 2.14, "least_unscreened_plasma_energy_over_polarisations_eV": 0.52, "polarisation_of_plasmon_and_onset": "along a", "lowest_plasmon_eV": 14.09, "interband_onset_eV": 0.53, "reflectance_percent": {"450 nm": 45, "550 nm": 47, "633 nm": 47, "650 nm": 46}, "permittivity_at_633_nm": {"ε1": 10, "ε2": 19}, "interband_ε2": {"0.5 eV": 0.68, "0.75 eV": 4.2, "1 eV": 9.3, "1.25 eV": 14, "1.5 eV": 25, "2 eV": 19, "3 eV": 12, "5 eV": 9.1}, "colour_CIELAB": {"L*": 74, "a*": 0, "b*": 1, "C*": 1}, "sunlight_absorbed_by_an_opaque_piece_percent": 53, "daylight_through_a_10_nm_film_percent": 25, "width_of_hyperbolic_range_eV": 0.35, "absorption_of_a_small_sphere_in_water_um2_per_um3": {"400 to 700 nm": 13, "700 to 1350 nm": 3.4}, "mean_interband_ε2_from_800_to_2500_nm": 11}, "structure": {"cell": {"a": 3.239, "b": 10.733, "c": 10.805}, "sites": [["La", "4c", 0, 0.1039, 0.25], ["Ni", "4c", 0, 0.8357, 0.25], ["Nb", "8f", 0, 0.3687, 0.0563], ["N", "4a", 0, 0, 0], ["N", "4c", 0, 0.4386, 0.25], ["N", "8f", 0, 0.2703, 0.6068]], "relaxed_in": "r²SCAN", "starting_structure": "a calculated one from the Alexandria database"}, "ground_state": {"method": "r²SCAN", "program": "dft", "energy_above_hull_meV_per_atom": 65, "magnetic_order": "none"}, "notes_on_the_results": {"notes": ["The free electrons' plasma energy is 2.14 eV (3.6 along a, 0.7 along b and 0.5 along c). The plasmon is given for light polarised along a, where the crystal conducts best. That polarisation's ε₁ first rises through zero at 0.76 eV, but with an ε₂ of 7.5 that is too damped to count as a plasmon. The lowest zero that is sharp, or has little loss, is the plasmon at 14.09 eV. By axis, the lowest plasmons are: none under 8 eV (a zero at 0.76 eV is too damped) along a, none under 8 eV (a zero at 0.12 eV is too damped) along b and 4.11 eV along c.", "Up to 8 eV, the mean ε₂ of the transitions between bands has local peaks of 25 at 1.6 eV and 9.4 at 6.5 eV. For light polarised along a, the ε₂ of the transitions between bands first reaches 1 at 0.53 eV. A clear window, in which it stays under 1 just above the plasmon, is looked for only where the plasmon lies under 5 eV.", "At 633 nm, by axis, ε is 8.2 + 12i along a, 11 + 15i along b and 11 + 31i along c. Depending on the polarisation, it reflects 39% along a, 44% along b and 57% along c, a contrast of 18 points.", "Between 0.5 and 5 eV, a small sphere of it in water absorbs with its most prominent peak at 3.97 eV, where its cross-section for each volume is 42 μm² per μm³ and ε is −1.7 + 4.6i for the polarisation that absorbs most. The sphere's plasmon needs ε₁ near −3.5 and a small ε₂.", "From 0.3 eV, the lowest energy that is looked at, to 0.65 eV the crystal is hyperbolic: ε₁ is negative for one polarisation and positive for another, and in both larger in size than ε₂. The loss matters least at 0.42 eV, where ε is −50 + 17i along a, 22 + 1.2i along b and 25 + 0.69i along c. Its upper end is set by the negative ε₁, and just beyond it ε is −6.7 + 7.2i along a.", "Its free electrons move almost only along one direction. Such a metal often opens a gap by a Peierls distortion, which needs a larger cell or less symmetry than the relaxation allows. r²SCAN misplaces the f levels of La, so the transitions from or to them are unreliable."]}, "run_times": {"this_property": ["r²SCAN single point with independent-particle optics (16 atoms, 324 k-points, 191 bands, k·p interpolation between the k-points): 1.9 min on 4 vCPUs (AMD EPYC)."]}}